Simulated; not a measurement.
{"formula": "NpI2Br2", "space_group": "P2/m", "property": "magnetic ground state among collinear orders", "method": {"name": "r²SCAN+rVV10", "program": "dft", "known_error": "On compounds of Ce, Yb and the actinides in our tests, it told rightly whether a magnet has a net moment or is an antiferromagnet in 29 of 41, and gave moments to 30 of 43 that have no magnetic order."}, "notes": ["The moments are spins alone, and a site's is that within a sphere whose radius is about 0.4 of its atom's shortest bond.", "The values with spin–orbit coupling rest on a further run, with no atom moved and the spins started along c. All the others leave it out. A small change in an actinide's spin doesn't show that the coupling matters little.", "A partly filled 5f shell has several states in r²SCAN, and a calculation can end in one that is up to 0.1 eV per atom above the lowest, with another gap and another ranking of the magnetic orders. An order of the 5f electrons can distort a crystal far more here than it really does: in our tests it strained a cubic one by 3.5%.", "The moments on neptunium are the spins alone, without the orbital moment, which opposes the spin and is usually as large or larger. The real moments on neptunium, and their order, may be quite different, or they may vanish.", "The fillings of the 5f orbitals in these states weren't compared, so some of the difference between them may not be a coupling of the spins.", "r²SCAN puts the filled 5f levels of neptunium too high and the empty ones too low, so the real gap may be much wider than r²SCAN's, as it was by 1.5 to 2 eV in our tests of three dioxides."], "caution": "Some of these results are doubtful; see the notes after them.", "values": {"magnetic_order": "antiferromagnetic", "kind_of_order_is_decided_in_this_method": true, "net_moment_μB_per_formula_unit": 0.0, "site_moments_μB": {"Np": [3.13, -3.13], "I": [0.08, -0.08]}, "with_spin_orbit": {"sizes_of_spin_moments_μB": {"Np": 2.97}}, "without_it_on_the_same_k_points": {"sizes_of_spin_moments_μB": {"Np": 3.13}}, "list_of_orders_from_another_structure_or_filling": [{"order": "the ground state's order (spins opposed in all of the Np–Np pairs at 4.33 Å and half at 6.72 Å)", "energy_meV_per_magnetic_atom": -383}, {"order": "spins opposed in none of the Np–Np pairs at 4.33 Å and half at 6.72 Å", "energy_meV_per_magnetic_atom": -225}, {"order": "spins opposed in none of the Np–Np pairs at 4.33 Å and all at 6.72 Å", "energy_meV_per_magnetic_atom": -187}, {"order": "spins opposed in all of the Np–Np pairs at 4.33 Å and none at 6.72 Å", "energy_meV_per_magnetic_atom": -131}, {"order": "parallel spins", "energy_meV_per_magnetic_atom": 0}]}, "structure": {"cell": {"a": 6.64, "b": 4.28, "c": 6.891, "beta": 91.98}, "sites": [["Np", "1a", 0, 0, 0], ["I", "2m", 0.278, 0, 0.6863], ["Br", "2n", 0.2206, 0.5, 0.1799]], "relaxed_in": "r²SCAN+rVV10", "starting_structure": "a calculated one from the Alexandria database"}, "ground_state": {"method": "r²SCAN+rVV10", "program": "dft", "energy_above_hull_meV_per_atom": 78}, "notes_on_the_results": {"notes": ["By their coarse meshes of k-points, the list's energies can be several meV off.", "The crystal's relaxation began in space group Cmmm with 5 atoms in the primitive cell, and didn't keep that symmetry.", "Spins are opposed in all of the Np–Np pairs at 4.28 Å. The spins form alternating (110) layers, 3.6 Å apart.", "This is the lowest state found from ten collinear starts. The list's distances and energies, per Np, are from rougher runs with fewer k-points, on the structure to which parallel spins first relaxed. With the two compared states relaxed and with the full k-points, this state lies 150 meV per Np below parallel spins. The list leaves out further states, from −108 up. In the list, the states at −187 and 0 are metals.", "Parallel spins gain 240 meV per Np by a distortion that changes the crystal's symmetry, to which an opposed order led, and the comparison allows for that. Much of that gain may come from another filling of the f orbitals, and not from the atoms' moves.", "The list is from before parallel spins gained 240 meV per Np, so its differences hold much of that gain, and aren't couplings of the spins."]}}